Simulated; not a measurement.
{"formula": "Ba3AmTa2O9", "space_group": "P-3m1", "property": "plasma frequency and Fermi velocity", "method": {"name": "r²SCAN", "program": "The DFT code and BoltzTraP2 26.3.1", "known_error": "In our tests on 28 metals, its plasma frequencies missed the measured ones by 13% in the median and were mostly too high, most of all in the magnets Fe and FeSn, at 1.7 and 2.6 times the measured."}, "notes": ["BoltzTraP2 interpolated the bands from 306 irreducible k-points. The sums over the Fermi surface are at 300 K, without spin–orbit coupling. The plasma frequency is Drude's, unscreened. All electrons are taken to have one mean free path λ, which isn't calculated. Correlations that make electrons heavier are left out.", "In reality an actinide's 5f bands are much changed by spin–orbit coupling and by correlation, which are left out, so these figures are only a rough guide wherever those bands reach the Fermi level.", "These are the figures of the magnetic order that is given, and can change much with that order.", "The remaining notes are on the crystal's structure and ground state.", "Nearly all the compounds of Am from which the hull is built are copies of like elements' compounds, so a missing competing phase is likelier than usual.", "A partly filled 5f shell has several states in r²SCAN, and a calculation can end in one that is up to 0.1 eV per atom above the lowest, with another gap and another ranking of the magnetic orders. In our tests against measurement, r²SCAN bound trivalent americium too weakly, by about 0.8 eV for each Am atom, and tetravalent by 0.4. So it can make americium divalent where it really isn't.", "The ground state's moments on americium are the spins alone, without the orbital moments that spin–orbit coupling brings. In trivalent americium, the usual kind, the orbital moment cancels the spin, so americium may really have no moment.", "r²SCAN puts the filled 5f levels of americium too high and the empty ones too low, which can close a gap, and then makes its magnetic order unreliable.", "Without a U, r²SCAN can turn an insulating oxide or halide with moments into a metal.", "r²SCAN can give a metal moments that are too large, or that the real one lacks, and can choose the wrong order."], "caution": "Some of these results are doubtful; see the notes after them.", "structure": {"cell": {"a": 5.968, "c": 7.471}, "sites": [["Ba", "1a", 0, 0, 0], ["Ba", "2d", "1/3", "2/3", 0.3216], ["Am", "1b", 0, 0, 0.5], ["Ta", "2d", "1/3", "2/3", 0.8382], ["O", "3e", 0.5, 0, 0], ["O", "6i", 0.1785, 0.8215, 0.6942]], "relaxed_in": "r²SCAN", "starting_structure": "a guess, made by putting other elements into another crystal's structure, with its cell estimated from like compounds, by learned potentials and a fit to DFT's volumes"}, "values": {"plasma_frequency_eV": 0.85, "rms_fermi_velocity_1e5_m_per_s": 1.54, "resistivity_times_mean_free_path_1e-16_ohm_m2": 157, "lowest_plasma_frequency_eV": 0.85, "highest_plasma_frequency_eV": 0.86, "resistivity_times_mean_free_path_along_best_axis_1e-16_ohm_m2": 152, "resistivity_times_mean_free_path_along_worst_axis_1e-16_ohm_m2": 168, "spin_polarisation_of_current_percent": 100}, "ground_state": {"method": "r²SCAN", "program": "dft", "energy_above_hull_meV_per_atom": 8, "magnetic_order": "ferromagnetic"}, "notes_on_the_results": {"notes": ["The plasma frequency is 0.86 eV in the ab plane and 0.85 along c, with a root mean square of 0.85.", "The resistivity times λ is 152 × 10⁻¹⁶ Ω m² in the ab plane and 168 along c, with a harmonic mean of 157.", "The mean plasma frequency is 0.85 eV for the majority spin and 0.01 eV for the minority spin, which add in squares. In these sums the two spins have 0.18 and 0.00 states per eV and atom. With one relaxation time, the current's spin polarisation is 100%, in favour of the majority spin.", "In this method it has few carriers, whose number rests on a slight overlap of the bands, so these figures are only rough.", "The remaining notes are on the crystal's structure and ground state.", "Spin–orbit coupling takes the ground state's density of states at the Fermi level from 0.22 to 0.08 per eV per atom."]}, "run_times": {"this_property": ["r²SCAN single point with band energies, 5 runs (15 atoms, 576 k-points, spin-polarised): from 69 s (bands at 101 k-points) to 2.0 min (bands at 306 k-points) on 16 vCPUs (Intel Xeon), summing to 7.3 min.", "BoltzTraP2, band interpolation and Boltzmann transport, 3 runs (15 atoms, 12 bands): from 4 s (55 irreducible k-points) to 5 s (101 irreducible k-points) on 4 vCPUs (AMD EPYC), summing to 13 s.", "Together these used 2.0 vCPU-hours."]}}